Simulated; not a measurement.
{"series": "the passivants of one O vacancy (at O117, a vacancy of O) in a stack of amorphous Al₂O₃ on amorphous InGa₃Zn₂O₈, by the passivant", "what_changes": "the passivant", "about": "These values are gathered from the members' own records, and the series may have further members that aren't given here. A pair of members is compared in the methods that have both. The methods disagree on it if two put it in opposite orders, each by more than any stated margin, and it's otherwise too close to tell if one is within that margin. Signs are counted likewise. A percentage is null where the mean size is within the margin. Agreement between methods doesn't show that they're right.", "quantities": [{"quantity": "the binding energy against the free atoms or radicals, in eV, with the Fermi level at mid-gap in amorphous InGa₃Zn₂O₈", "methods_and_checks": ["Plane-wave PAW DFT, with waves that fade out about a cutoff of 510 eV and end at 561, the one k-point (¼, ¼, ¼) and 0.01 eV of Gaussian smearing. The meta-GGA r²SCAN and the screened hybrid HSE06 each relaxed all the atoms, at a fixed lattice. The learned potential PET-MAD proposed the forms. Each defect is in its lowest held charge, and a group such as OH is whole unless a note says otherwise. A layer's band edges are calculated apart, in the same functional on a k-mesh, and lined up by the potential at its inner atoms. They are the bulk material's, and lack a thin layer's confinement, though a monolayer's are those of the lone sheet. A crystal's have r²SCAN's shift from spin–orbit coupling, which nothing else has, and a glass's lie in the tails of its bands. Against 10 measured activation energies of H₂'s reaction with dangling bonds and of the H's loss, with zero-point terms, HSE06 was 0.35 eV off on average (16% of their size). That missed our marks, but beat predicting no change between like cases. The others' mean misses were: HISS 0.36 eV (17%), r²SCAN 0.39 eV (18%). At the Si and Ge of a channel, its barriers counted from H₂ in the gas were on average 0.33 eV too low (21%), and its energies to free an H atom 0.48 eV too high (18%). Some of the measured barriers count from H₂ dissolved in the oxide, which could move that first error by 0.1 eV (6%) either way. Those are all in Si, SiGe, SiC or SiO₂, and no other material's, passivant's or step's energy was checked. r²SCAN's anharmonic X–H stretches were on average 2.6% from 12 measured ones, some of them on free surfaces. That failed our check, as it did no better between like cases than predicting no change. Against 10 measured levels of dangling bonds at Si and SiC under SiO₂, HSE06 was 0.58 eV off on average (28% of the gap). That failed our check, as it did no better between like cases than predicting no change. On Si its +1/0 levels were on average 0.31 eV too low (28%), and its 0/−1 levels 0.13 eV too high (12%). On SiC those of a C adatom over a second-layer C, which may not be the measured centre, were 2.01 eV too high (62%). Against 46 measured levels of main-group defects in bulk crystals, placed in the middle of such stacks' channels, HSE06 gave a value for 43, and was 0.13 eV off on average (7% of the gap). That missed our marks, but beat predicting no change between like cases. Against 24 measured levels of transition metals placed likewise, HSE06 was 0.18 eV off on average (13% of the gap). That passed our check. Against 9 measured levels in insulators, which are less surely assigned, HSE06 gave a value for 7, and was 0.54 eV off on average (8% of the insulator's calculated gap), mostly too low. That missed our marks, but beat predicting no change between like cases. Against 36 measured valence offsets at insulators, HSE06 was 0.73 eV off on average (36% of their size), mostly too low. That missed our marks, but beat predicting no change between like cases. HSE06's isotropic hyperfine couplings were a median of 22% from 9 measured ones. That missed our marks, but beat predicting no change between like cases."], "members": [{"member": "2 H", "note": "At mid-gap HSE06 has the charge +2 when bare, and +4 with the passivant. In HSE06's charge +4 the passivant has left the vacancy's neighbours, and bonds only to O264 and O83. That charge's energies and levels are those of the open vacancy with the passivant beside it. With the passivant: In HSE06 these atoms have left their sites in the clean stack, by up to 1.8 Å: in charge +4, Zn60. The energies and levels of such a charge include that rearrangement. With the passivant: In HSE06's charge +4 and +2 the stack has rebonded well beyond the defect, and an atom over 5 Å away has moved by over 1 Å. Its energy and levels include that rearrangement.", "HSE06": 7.04, "HISS": 7.29, "r²SCAN": 6.42}, {"member": "H", "note": "At mid-gap HSE06 has the charge +2 when bare, and +3 with the passivant. In HSE06's charge +3 the passivant has left the vacancy's neighbours, and bonds only to O83. That charge's energies and levels are those of the open vacancy with the passivant beside it. In HSE06's charge +2 the passivant has left the vacancy's neighbours, and bonds only to O130. That charge's energies and levels are those of the open vacancy with the passivant beside it. With the passivant: In HSE06's charge +2 the stack has rebonded well beyond the defect, and an atom over 5 Å away has moved by over 1 Å. Its energy and levels include that rearrangement.", "HSE06": 4.12, "HISS": 4.25, "r²SCAN": 3.76}, {"member": "N", "note": "At mid-gap HSE06 has the charge +2 when bare, and +4 with the passivant. In HSE06's charge +5 the passivant has left the vacancy's neighbours, and bonds only to O83 and O225. The stack's own O83 lies within 1.2 Å of the vacant site, so that charge's energies and levels aren't those of an open vacancy. With the passivant: In HSE06 these atoms have left their sites in the clean stack, by up to 2.3 Å: in charge +5, O83; in charge +4, N271 and O83; in charge +3, +2 and +1, N271. The energies and levels of such a charge include that rearrangement. With the passivant: In HSE06's charge +5, +4 and +3 the stack has rebonded well beyond the defect, and an atom over 5 Å away has moved by over 1 Å. Its energy and levels include that rearrangement. With the passivant: In HSE06 the far atoms' potential fits the model of charge +5 and +4 poorly, so its correction is less sure.", "HSE06": 2.56}]}, {"quantity": "the energy that passivation takes up, in eV, with atoms exchanged with their elements and the Fermi level at mid-gap in amorphous InGa₃Zn₂O₈"}, {"quantity": "the level +2/+1 with the passivant, in eV over the valence edge of amorphous InGa₃Zn₂O₈", "methods_and_checks": ["Plane-wave PAW DFT, with waves that fade out about a cutoff of 510 eV and end at 561, the one k-point (¼, ¼, ¼) and 0.01 eV of Gaussian smearing. The meta-GGA r²SCAN and the screened hybrid HSE06 each relaxed all the atoms, at a fixed lattice. The learned potential PET-MAD proposed the forms. Each defect is in its lowest held charge, and a group such as OH is whole unless a note says otherwise. A layer's band edges are calculated apart, in the same functional on a k-mesh, and lined up by the potential at its inner atoms. They are the bulk material's, and lack a thin layer's confinement, though a monolayer's are those of the lone sheet. A crystal's have r²SCAN's shift from spin–orbit coupling, which nothing else has, and a glass's lie in the tails of its bands. Against 10 measured activation energies of H₂'s reaction with dangling bonds and of the H's loss, with zero-point terms, HSE06 was 0.35 eV off on average (16% of their size). That missed our marks, but beat predicting no change between like cases. The others' mean misses were: HISS 0.36 eV (17%), r²SCAN 0.39 eV (18%). At the Si and Ge of a channel, its barriers counted from H₂ in the gas were on average 0.33 eV too low (21%), and its energies to free an H atom 0.48 eV too high (18%). Some of the measured barriers count from H₂ dissolved in the oxide, which could move that first error by 0.1 eV (6%) either way. Those are all in Si, SiGe, SiC or SiO₂, and no other material's, passivant's or step's energy was checked. r²SCAN's anharmonic X–H stretches were on average 2.6% from 12 measured ones, some of them on free surfaces. That failed our check, as it did no better between like cases than predicting no change. Against 10 measured levels of dangling bonds at Si and SiC under SiO₂, HSE06 was 0.58 eV off on average (28% of the gap). That failed our check, as it did no better between like cases than predicting no change. On Si its +1/0 levels were on average 0.31 eV too low (28%), and its 0/−1 levels 0.13 eV too high (12%). On SiC those of a C adatom over a second-layer C, which may not be the measured centre, were 2.01 eV too high (62%). Against 46 measured levels of main-group defects in bulk crystals, placed in the middle of such stacks' channels, HSE06 gave a value for 43, and was 0.13 eV off on average (7% of the gap). That missed our marks, but beat predicting no change between like cases. Against 24 measured levels of transition metals placed likewise, HSE06 was 0.18 eV off on average (13% of the gap). That passed our check. Against 9 measured levels in insulators, which are less surely assigned, HSE06 gave a value for 7, and was 0.54 eV off on average (8% of the insulator's calculated gap), mostly too low. That missed our marks, but beat predicting no change between like cases. Against 36 measured valence offsets at insulators, HSE06 was 0.73 eV off on average (36% of their size), mostly too low. That missed our marks, but beat predicting no change between like cases. HSE06's isotropic hyperfine couplings were a median of 22% from 9 measured ones. That missed our marks, but beat predicting no change between like cases."], "members": [{"member": "2 H", "note": "In HSE06 these two charges are never the lowest together. In HSE06's charge +4 the passivant has left the vacancy's neighbours, and bonds only to O264 and O83. That charge's energies and levels are those of the open vacancy with the passivant beside it. With the passivant: In HSE06 these atoms have left their sites in the clean stack, by up to 1.8 Å: in charge +4, Zn60. The energies and levels of such a charge include that rearrangement. With the passivant: In HSE06's charge +4 and +2 the stack has rebonded well beyond the defect, and an atom over 5 Å away has moved by over 1 Å. Its energy and levels include that rearrangement."}, {"member": "H", "note": "In HSE06 these two charges are never the lowest together. In HSE06's charge +3 the passivant has left the vacancy's neighbours, and bonds only to O83. That charge's energies and levels are those of the open vacancy with the passivant beside it. In HSE06's charge +2 the passivant has left the vacancy's neighbours, and bonds only to O130. That charge's energies and levels are those of the open vacancy with the passivant beside it. With the passivant: In HSE06's charge +2 the stack has rebonded well beyond the defect, and an atom over 5 Å away has moved by over 1 Å. Its energy and levels include that rearrangement."}, {"member": "N", "note": "In HSE06 these two charges are never the lowest together. In HSE06's charge +5 the passivant has left the vacancy's neighbours, and bonds only to O83 and O225. The stack's own O83 lies within 1.2 Å of the vacant site, so that charge's energies and levels aren't those of an open vacancy. With the passivant: In HSE06 these atoms have left their sites in the clean stack, by up to 2.3 Å: in charge +5, O83; in charge +4, N271 and O83; in charge +3, +2 and +1, N271. The energies and levels of such a charge include that rearrangement. With the passivant: In HSE06's charge +5, +4 and +3 the stack has rebonded well beyond the defect, and an atom over 5 Å away has moved by over 1 Å. Its energy and levels include that rearrangement. With the passivant: In HSE06 the far atoms' potential fits the model of charge +5 and +4 poorly, so its correction is less sure.", "HSE06": 2.34, "HISS": 3.02, "TASK": 1.36, "r²SCAN": 1.4}]}, {"quantity": "the level +1/0 with the passivant, in eV over the valence edge of amorphous InGa₃Zn₂O₈", "methods_and_checks": ["Plane-wave PAW DFT, with waves that fade out about a cutoff of 510 eV and end at 561, the one k-point (¼, ¼, ¼) and 0.01 eV of Gaussian smearing. The meta-GGA r²SCAN and the screened hybrid HSE06 each relaxed all the atoms, at a fixed lattice. The learned potential PET-MAD proposed the forms. Each defect is in its lowest held charge, and a group such as OH is whole unless a note says otherwise. A layer's band edges are calculated apart, in the same functional on a k-mesh, and lined up by the potential at its inner atoms. They are the bulk material's, and lack a thin layer's confinement, though a monolayer's are those of the lone sheet. A crystal's have r²SCAN's shift from spin–orbit coupling, which nothing else has, and a glass's lie in the tails of its bands. Against 10 measured activation energies of H₂'s reaction with dangling bonds and of the H's loss, with zero-point terms, HSE06 was 0.35 eV off on average (16% of their size). That missed our marks, but beat predicting no change between like cases. The others' mean misses were: HISS 0.36 eV (17%), r²SCAN 0.39 eV (18%). At the Si and Ge of a channel, its barriers counted from H₂ in the gas were on average 0.33 eV too low (21%), and its energies to free an H atom 0.48 eV too high (18%). Some of the measured barriers count from H₂ dissolved in the oxide, which could move that first error by 0.1 eV (6%) either way. Those are all in Si, SiGe, SiC or SiO₂, and no other material's, passivant's or step's energy was checked. r²SCAN's anharmonic X–H stretches were on average 2.6% from 12 measured ones, some of them on free surfaces. That failed our check, as it did no better between like cases than predicting no change. Against 10 measured levels of dangling bonds at Si and SiC under SiO₂, HSE06 was 0.58 eV off on average (28% of the gap). That failed our check, as it did no better between like cases than predicting no change. On Si its +1/0 levels were on average 0.31 eV too low (28%), and its 0/−1 levels 0.13 eV too high (12%). On SiC those of a C adatom over a second-layer C, which may not be the measured centre, were 2.01 eV too high (62%). Against 46 measured levels of main-group defects in bulk crystals, placed in the middle of such stacks' channels, HSE06 gave a value for 43, and was 0.13 eV off on average (7% of the gap). That missed our marks, but beat predicting no change between like cases. Against 24 measured levels of transition metals placed likewise, HSE06 was 0.18 eV off on average (13% of the gap). That passed our check. Against 9 measured levels in insulators, which are less surely assigned, HSE06 gave a value for 7, and was 0.54 eV off on average (8% of the insulator's calculated gap), mostly too low. That missed our marks, but beat predicting no change between like cases. Against 36 measured valence offsets at insulators, HSE06 was 0.73 eV off on average (36% of their size), mostly too low. That missed our marks, but beat predicting no change between like cases. HSE06's isotropic hyperfine couplings were a median of 22% from 9 measured ones. That missed our marks, but beat predicting no change between like cases."], "members": [{"member": "2 H", "note": "In HSE06 these two charges are never the lowest together. In HSE06's charge +4 the passivant has left the vacancy's neighbours, and bonds only to O264 and O83. That charge's energies and levels are those of the open vacancy with the passivant beside it. With the passivant: In HSE06 these atoms have left their sites in the clean stack, by up to 1.8 Å: in charge +4, Zn60. The energies and levels of such a charge include that rearrangement. With the passivant: In HSE06's charge +4 and +2 the stack has rebonded well beyond the defect, and an atom over 5 Å away has moved by over 1 Å. Its energy and levels include that rearrangement.", "HSE06": 1.49, "HISS": 1.84, "TASK": 0.56}, {"member": "N", "note": "In HSE06 these two charges are never the lowest together. In HSE06's charge +5 the passivant has left the vacancy's neighbours, and bonds only to O83 and O225. The stack's own O83 lies within 1.2 Å of the vacant site, so that charge's energies and levels aren't those of an open vacancy. With the passivant: In HSE06 these atoms have left their sites in the clean stack, by up to 2.3 Å: in charge +5, O83; in charge +4, N271 and O83; in charge +3, +2 and +1, N271. The energies and levels of such a charge include that rearrangement. With the passivant: In HSE06's charge +5, +4 and +3 the stack has rebonded well beyond the defect, and an atom over 5 Å away has moved by over 1 Å. Its energy and levels include that rearrangement. With the passivant: In HSE06 the far atoms' potential fits the model of charge +5 and +4 poorly, so its correction is less sure.", "r²SCAN": 1.27}]}, {"quantity": "the level +3/+2 with the passivant, in eV over the valence edge of amorphous InGa₃Zn₂O₈", "methods_and_checks": ["Plane-wave PAW DFT, with waves that fade out about a cutoff of 510 eV and end at 561, the one k-point (¼, ¼, ¼) and 0.01 eV of Gaussian smearing. The meta-GGA r²SCAN and the screened hybrid HSE06 each relaxed all the atoms, at a fixed lattice. The learned potential PET-MAD proposed the forms. Each defect is in its lowest held charge, and a group such as OH is whole unless a note says otherwise. A layer's band edges are calculated apart, in the same functional on a k-mesh, and lined up by the potential at its inner atoms. They are the bulk material's, and lack a thin layer's confinement, though a monolayer's are those of the lone sheet. A crystal's have r²SCAN's shift from spin–orbit coupling, which nothing else has, and a glass's lie in the tails of its bands. Against 10 measured activation energies of H₂'s reaction with dangling bonds and of the H's loss, with zero-point terms, HSE06 was 0.35 eV off on average (16% of their size). That missed our marks, but beat predicting no change between like cases. The others' mean misses were: HISS 0.36 eV (17%), r²SCAN 0.39 eV (18%). At the Si and Ge of a channel, its barriers counted from H₂ in the gas were on average 0.33 eV too low (21%), and its energies to free an H atom 0.48 eV too high (18%). Some of the measured barriers count from H₂ dissolved in the oxide, which could move that first error by 0.1 eV (6%) either way. Those are all in Si, SiGe, SiC or SiO₂, and no other material's, passivant's or step's energy was checked. r²SCAN's anharmonic X–H stretches were on average 2.6% from 12 measured ones, some of them on free surfaces. That failed our check, as it did no better between like cases than predicting no change. Against 10 measured levels of dangling bonds at Si and SiC under SiO₂, HSE06 was 0.58 eV off on average (28% of the gap). That failed our check, as it did no better between like cases than predicting no change. On Si its +1/0 levels were on average 0.31 eV too low (28%), and its 0/−1 levels 0.13 eV too high (12%). On SiC those of a C adatom over a second-layer C, which may not be the measured centre, were 2.01 eV too high (62%). Against 46 measured levels of main-group defects in bulk crystals, placed in the middle of such stacks' channels, HSE06 gave a value for 43, and was 0.13 eV off on average (7% of the gap). That missed our marks, but beat predicting no change between like cases. Against 24 measured levels of transition metals placed likewise, HSE06 was 0.18 eV off on average (13% of the gap). That passed our check. Against 9 measured levels in insulators, which are less surely assigned, HSE06 gave a value for 7, and was 0.54 eV off on average (8% of the insulator's calculated gap), mostly too low. That missed our marks, but beat predicting no change between like cases. Against 36 measured valence offsets at insulators, HSE06 was 0.73 eV off on average (36% of their size), mostly too low. That missed our marks, but beat predicting no change between like cases. HSE06's isotropic hyperfine couplings were a median of 22% from 9 measured ones. That missed our marks, but beat predicting no change between like cases."], "members": [{"member": "H", "note": "In HSE06 these two charges are never the lowest together. In HSE06's charge +3 the passivant has left the vacancy's neighbours, and bonds only to O83. That charge's energies and levels are those of the open vacancy with the passivant beside it. In HSE06's charge +2 the passivant has left the vacancy's neighbours, and bonds only to O130. That charge's energies and levels are those of the open vacancy with the passivant beside it. With the passivant: In HSE06's charge +2 the stack has rebonded well beyond the defect, and an atom over 5 Å away has moved by over 1 Å. Its energy and levels include that rearrangement."}, {"member": "N", "note": "In HSE06's charge +5 the passivant has left the vacancy's neighbours, and bonds only to O83 and O225. The stack's own O83 lies within 1.2 Å of the vacant site, so that charge's energies and levels aren't those of an open vacancy. With the passivant: In HSE06 these atoms have left their sites in the clean stack, by up to 2.3 Å: in charge +5, O83; in charge +4, N271 and O83; in charge +3, +2 and +1, N271. The energies and levels of such a charge include that rearrangement. With the passivant: In HSE06's charge +5, +4 and +3 the stack has rebonded well beyond the defect, and an atom over 5 Å away has moved by over 1 Å. Its energy and levels include that rearrangement. With the passivant: In HSE06 the far atoms' potential fits the model of charge +5 and +4 poorly, so its correction is less sure.", "HSE06": 1.74, "HISS": 2.33, "TASK": 1.08, "r²SCAN": 0.87}]}]}